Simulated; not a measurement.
{"formula": "MgCoFe4O8", "space_group": "R3m", "property": "electronic permittivity and Born charges", "method": {"name": "HSE06 perturbation theory, with the ions held, on the structure from r²SCAN+U (U = 2.3 eV on Co and 2.5 eV on Fe), in its magnetic order", "program": "dft", "known_error": "In our tests of HSE06 on 15 magnetic insulators, beside four in which it gave no value or didn't finish, the electronic permittivity was typically 6% from the measured one, and no crystal's mean error was much over 10%, except in two compounds of Eu, whose values were 20 and 51% too high."}, "notes": ["The indices and the reflectance, at normal incidence, hold well below the gap and above the vibrations, and the polarisability is by Clausius and Mossotti's relation. A single permittivity is a mean over directions, and the single index and the reflectance follow from the mean electronic permittivity. The principal indices are listed lowest first, and the birefringence is their spread.", "Tensors have x along a and y in the plane of a and b, and a Born tensor is that of the atom at its site's listed position, with a row for each direction of the field. An element's sites are numbered in the structure's order.", "The structure's stability wasn't tested in HSE06.", "The remaining notes are on the crystal's structure and ground state.", "In our tests on oxides, the gap in r²SCAN with a U missed measured ones by 0.5 eV on average, and was about as often too wide as too narrow.", "r²SCAN+U can choose the wrong magnetic order, or give one to a crystal that really has none."], "caution": "Some of these results are doubtful; see the notes after them.", "values": {"electronic_permittivity": 4.96, "refractive_index": 2.23, "principal_refractive_indices": [2.18, 2.25, 2.25], "birefringence": 0.07, "reflectance_below_the_gap": 0.145, "electronic_polarisability_Å3_per_formula_unit": 20.2, "electronic_permittivity_tensor": [[5.06, 0, 0], [0, 5.06, 0], [0, 0, 4.75]], "born_charges_e": [{"site": "Mg", "mean": 2.08, "tensor": [[1.87, 0, 0], [0, 1.87, 0], [0, 0, 2.51]]}, {"site": "Co", "mean": 2.35, "tensor": [[2.27, 0, 0], [0, 2.27, 0], [0, 0, 2.51]]}, {"site": "Fe1", "mean": 3.29, "tensor": [[3.15, 0, 0], [0, 3.15, 0], [0, 0, 3.56]]}, {"site": "Fe2", "mean": 3.61, "tensor": [[4.05, -0.07, -0.28], [-0.07, 3.97, 0.16], [-0.05, 0.03, 2.83]]}, {"site": "O1", "mean": -2.27, "tensor": [[-2.18, 0, 0], [0, -2.18, 0], [0, 0, -2.45]]}, {"site": "O2", "mean": -2.57, "tensor": [[-2.23, 0, 0], [0, -2.23, 0], [0, 0, -3.26]]}, {"site": "O3", "mean": -2.2, "tensor": [[-2.33, -0.06, 0.5], [-0.06, -2.4, -0.29], [0.35, -0.2, -1.86]]}, {"site": "O4", "mean": -2.38, "tensor": [[-2.73, 0.21, 0.57], [0.21, -2.49, -0.33], [0.58, -0.33, -1.92]]}]}, "structure": {"cell": {"a": 5.946, "c": 14.593}, "sites": [["Mg", "3a", 0, 0, 0], ["Co", "3a", 0, 0, 0.3772], ["Fe", "3a", 0, 0, 0.6217], ["Fe", "9b", 0.1691, 0.8309, 0.8318], ["O", "3a", 0, 0, 0.2417], ["O", "3a", 0, 0, 0.7538], ["O", "9b", 0.1545, 0.8455, 0.0888], ["O", "9b", 0.1745, 0.8255, 0.5783]], "relaxed_in": "r²SCAN+U (U = 2.3 eV on Co and 2.5 eV on Fe)", "starting_structure": "a calculated one from the Materials Project"}, "ground_state": {"method": "r²SCAN+U", "program": "dft", "energy_above_hull_meV_per_atom": 13, "magnetic_order": "ferrimagnetic"}, "notes_on_the_results": {"notes": ["Where the gap without exact exchange is narrow or closed, as it is here, HSE06's electronic permittivity can be far off."]}, "run_times": {"this_property": ["HSE06 single point (14 atoms, 3×3×3 k-mesh, spin-polarised): 66 s on 16 vCPUs (Intel Xeon).", "HSE06 DFPT permittivity and Born charges with their ground state (14 atoms, 3×3×3 k-mesh, further k-points of its own for the field's response, spin-polarised): 5.5 min on 16 vCPUs (Intel Xeon).", "Together these used 1.7 vCPU-hours."]}}